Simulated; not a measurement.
{"formula": "SrBiO2(NO3)", "space_group": "Cm", "property": "Seebeck coefficient against doping and temperature", "of": {"carriers": "electrons"}, "method": {"name": "Boltzmann equation at a constant relaxation time, on r²SCAN's bands with spin–orbit coupling", "program": "The DFT code and BoltzTraP2 26.3.1", "known_error": "In our only tests with gaps over 1 eV in r²SCAN, on three oxides and TiCoSb, whose gaps reach 2.2 eV, it fell short of all 14 measured coefficients, typically by a third."}, "notes": ["BoltzTraP2 interpolated the bands from 129 k-points that symmetry leaves distinct, and misses further points near the edges by about 1 meV.", "Each mass is that of one parabolic band with as many electrons and the same conductivity or Seebeck coefficient.", "The values without an axis are for grains of all orientations side by side. In so low a symmetry the axes are the conductivity's principal ones, which are found anew at each doping and temperature.", "While one sign of carrier conducts, the coefficient depends on how the relaxation time changes with energy, and not on its length. The second set of values has scattering in proportion to the density of states, which in doped crystals missed measurements by more, nearly always falling short, and sometimes had the wrong sign.", "The highest power factor is sought among the dopings of 10¹⁷ to 10²¹ per cm³ that give the coefficient the carriers' own sign, and leave the Fermi level within 0.5 eV of the gap.", "Doping only moves the Fermi level in the static crystal's bands, which is crude at 10²¹ per cm³. Phonon drag and polarons are left out, and whether the crystal can be so doped or so heated isn't calculated."], "caution": "The crystal's structure or ground state is in some doubt; see the notes after the results.", "values": {"net_doping_per_cm3": [1e+18, 1e+19, 1e+20, 1e+21], "seebeck_coefficient_microvolt_per_K": {"300 K": [-628, -430, -240, -92], "600 K": [-724, -526, -329, -141], "900 K": [-763, -565, -366, -170]}, "seebeck_coefficient_with_scattering_by_density_of_states_microvolt_per_K": {"300 K": [-551, -353, -163, -14], "600 K": [-652, -454, -258, -74], "900 K": [-707, -509, -311, -117]}, "seebeck_coefficient_by_axis_microvolt_per_K": {"best conducting": {"300 K": [-619, -421, -230, -70], "600 K": [-702, -504, -307, -156], "900 K": [-740, -542, -376, -176]}, "second": {"300 K": [-648, -451, -262, -114], "600 K": [-743, -545, -348, -115], "900 K": [-773, -575, -344, -144]}, "third": {"300 K": [-616, -418, -228, -106], "600 K": [-743, -545, -350, -177], "900 K": [-801, -603, -405, -215]}}, "conductivity_over_relaxation_time_1e18_per_ohm_m_s": {"300 K": [0.0098, 0.098, 0.93, 6.5], "600 K": [0.0057, 0.057, 0.55, 4.3], "900 K": [0.0036, 0.036, 0.35, 3.0]}, "conductivity_over_relaxation_time_by_axis_1e18_per_ohm_m_s": {"best conducting": {"300 K": [0.016, 0.16, 1.5, 9.3], "600 K": [0.0081, 0.081, 0.78, 5.7], "900 K": [0.0047, 0.046, 0.46, 4.0]}, "second": {"300 K": [0.0098, 0.098, 0.96, 8.1], "600 K": [0.0068, 0.068, 0.67, 5.6], "900 K": [0.0046, 0.046, 0.45, 3.6]}, "third": {"300 K": [0.0037, 0.036, 0.33, 2.0], "600 K": [0.0021, 0.021, 0.2, 1.7], "900 K": [0.0015, 0.015, 0.15, 1.4]}}, "fermi_level_above_the_conduction_band_bottom_eV": {"300 K": [-0.13, -0.07, 0.0, 0.09], "600 K": [-0.33, -0.21, -0.09, 0.05], "900 K": [-0.55, -0.38, -0.19, 0.0]}, "conductivity_mass_in_electron_masses": {"300 K": [2.9, 2.9, 3.0, 4.4], "600 K": [5.0, 5.0, 5.1, 6.5], "900 K": [7.8, 7.8, 8.0, 9.4]}, "seebeck_mass_in_electron_masses": {"300 K": [2.8, 2.8, 2.9, 3.3], "600 K": [3.0, 3.0, 3.0, 2.8], "900 K": [2.7, 2.7, 2.7, 2.4]}, "highest_power_factor_over_relaxation_time_1e10_W_per_m_K2_s": {"300 K": 6.6, "600 K": 9.4, "900 K": 8.8}, "doping_at_that_power_factor_per_cm3": {"300 K": 4e+20, "600 K": 6e+20, "900 K": 7e+20}, "seebeck_coefficient_at_that_power_factor_microvolt_per_K": {"300 K": -149, "600 K": -186, "900 K": -196}, "gap_of_these_bands_eV": 2.39}, "structure": {"cell": {"a": 5.688, "b": 14.469, "c": 5.83, "beta": 89.49}, "sites": [["Sr", "4b", 0, 0.1569, 0], ["Bi", "4b", -0.0013, 0.3187, 0.5029], ["N", "2a", 0.4791, 0, 0.9708], ["N", "2a", 0.9818, 0, 0.4744], ["O", "2a", 0.2828, 0, 0.8747], ["O", "2a", 1.0501, 0, 0.2674], ["O", "4b", 0.075, 0.4246, 1.0183], ["O", "4b", 0.2474, 0.2484, 0.2722], ["O", "4b", 0.2476, 0.2493, 0.7328], ["O", "4b", 0.4477, 0.4249, 0.5736]], "relaxed_in": "r²SCAN", "starting_structure": "a calculated one from the Materials Project"}, "ground_state": {"method": "r²SCAN", "program": "dft", "energy_above_hull_meV_per_atom": 0, "magnetic_order": "none"}, "notes_on_the_results": {"notes": ["The bands have a gap of 2.39 eV, against a gap of 2.37 eV without spin–orbit coupling.", "Within 0.3 eV of their bottom, the conduction bands have minima at Γ (one valley), at the zone-boundary point k = (0, 1, 0.5) (one valley, 0.12 eV higher), at a point near k = (0, 0.53, 0.27) (4 valleys, in one spin–orbit branch, 0.23 eV higher) and at a point near k = (0.1, 0.88, 0.17) (2 valleys, in one spin–orbit branch, 0.26 eV higher). Here k is in the reciprocal axes of the conventional cell. Valleys with a barrier of under 15 meV between them count as one. Where the coupling parts the spins, a valley that is named for a point may lie beside it.", "The remaining notes are on the crystal's structure and ground state.", "The crystal's relaxation moved far from the starting structure.", "Learned potentials relaxed some other structures of this formula and put them higher, and DFT didn't calculate them, so one may still be lower.", "Without spin–orbit coupling, a wide gap in r²SCAN of an oxide of Bi is typically within about 10% of the measured edge of absorption."]}, "run_times": {"this_property": ["r²SCAN+SOC single point with band energies, 2 runs (16 atoms, 36 k-points): 31 s (bands at 53 k-points) and 54 s (bands at 116 k-points) on 16 vCPUs.", "BoltzTraP2, band interpolation and Boltzmann transport (16 atoms, 16 bands, 129 irreducible k-points): 4 s on 4 vCPUs (AMD EPYC).", "BoltzTraP2, band interpolation and search for valleys (16 atoms, 16 bands, 129 irreducible k-points): 2 s on 4 vCPUs (AMD EPYC).", "Together these used 23 vCPU-minutes."]}}